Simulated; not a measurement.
{"formula": "W2CoB2", "space_group": "Immm", "property": "phonon-limited electrical resistivity", "method": {"name": "Harmonic phonons and their coupling to the electrons by linear response in r²SCAN, without spin–orbit coupling, and then the Boltzmann equation, whose result our own script scales to the converged plasma energy", "program": "dft", "known_error": "In our tests it gave 0.35 to 1.6 times the measured resistivities of 37 compounds, and typically 0.85 times."}, "notes": ["The mesh of phonons stands for a supercell 11 Å wide. The electrons' smearing of 0.4 eV, with which the phonons were calculated, can hide a weak charge-density wave. For the sums over the Fermi surface, the phonons and their coupling were interpolated onto a much denser mesh.", "The resistivity that is given without an axis is the inverse of the conductivity's mean over directions, the mean free path is a mean too, and the plasma energy a root mean square.", "Spin–orbit coupling is left out, which may matter with W.", "In our tests on 20 superconductors, λ in r²SCAN was typically 1.5 times the value inferred from experiment."], "caution": "Some of these results are doubtful; see the notes after them.", "structure": {"cell": {"a": 3.167, "b": 4.54, "c": 7.067}, "sites": [["W", "4i", 0, 0, 0.2988], ["Co", "2b", 0, 0.5, 0.5], ["B", "4g", 0, 0.2931, 0]], "relaxed_in": "r²SCAN", "starting_structure": "a measured one from the Crystallography Open Database"}, "values": {"resistivity_300K_microohm_cm": 18, "resistivity_by_axis_300K_microohm_cm": {"a": 18, "b": 14, "c": 25}, "resistivity_rise_300K_percent_per_K": 0.42, "resistivity_77K_microohm_cm": 1.8, "resistivity_of_8nm_wire_along_best_of_three_axes_300K_microohm_cm": 22, "current_weighted_mean_free_path_300K_nm": 6.3, "drude_lifetime_300K_fs": 14, "electronic_thermal_conductivity_by_wiedemann_franz_300K_W_per_m_K": 41, "plasma_energy_eV": 4.5, "plasma_energy_by_axis_eV": {"a": 4.4, "b": 5.2, "c": 3.8}, "root_mean_square_fermi_speed_1e6_m_per_s": 0.39, "states_of_both_spins_at_fermi_level_per_eV_per_atom": 0.5, "electron_phonon_coupling_lambda": 0.34, "transport_electron_phonon_coupling": 0.38, "phonon_energy_below_which_half_of_the_transport_coupling_lies_meV": 23, "phonon_energy_below_which_half_of_the_resistivity_at_77K_lies_meV": 20}, "ground_state": {"method": "r²SCAN", "program": "dft", "energy_above_hull_meV_per_atom": 0, "magnetic_order": "none"}, "notes_on_the_results": {"notes": ["The density of states is averaged over much less than 0.1 eV, and a mean over that range differs from it.", "In μΩ cm, the resistivity is 1207 times the transport coupling, λ_tr, over the square of the plasma energy in eV, times 0.85 for how fully 300 K excites the phonons, and times 0.91 for the rest: the current favours the states that scatter least, and the bands change within kT of the Fermi level. The rise with temperature and the value at 77 K are by Ziman's formula, which at 77 K lay 10 to 80% above the full Boltzmann equation in our tests.", "The wire is a square one along b, the best of three directions at right angles, whose walls scatter every electron diffusely. Wires in other directions may differ: in our two tests on cubic metals, they gave up to 7% more in NiAl, and about twice as much in ReO₃.", "The mean free path isn't scaled to the converged plasma energy, and its convergence with the mesh for the Fermi surface wasn't checked. With an eighth of the points on the mesh for the Fermi surface, the resistivity comes out 2% lower, and changes by up to 4% along single directions, and the wire's differs by 9%. The full mesh's density of states is within 3% of the converged one. The phonons' own mesh wasn't refined."]}, "run_times": {"this_property": ["r²SCAN single point, 2 runs (5 atoms): 4 s (192 k-points) and 7 s (1,728 k-points) on 4 vCPUs.", "r²SCAN relaxation (5 atoms, 768 k-points, 4 steps): 8 s on 4 vCPUs (Intel Xeon 6975P-C).", "r²SCAN DFPT electron–phonon coupling with its ground state, Boltzmann resistivity and Eliashberg equations (5 atoms, 864 k-points, 32-point q-mesh, 16,384-point fine k- and q-mesh): 45 min on 60 vCPUs (Intel Xeon).", "Together these used 45 vCPU-hours."]}}